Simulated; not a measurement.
{"formula": "Rb7SmFe6O2(PO4)8", "space_group": "P-1", "property": "relaxed structure and formation energy", "method": {"name": "r²SCAN+U (U = 2.5 eV on Fe)", "program": "our DFT code", "known_error": "On oxides and halides with a U in our tests, it missed measured formation enthalpies by 0.03 eV per atom and volumes by 1% on average. Its competing phases and elements may have used any of our builds. Put on one zero, their energies agreed within 0.13 meV per atom in nine of ten, but about one magnetic run in fifty ended in another state."}, "notes": ["A learned potential took the relaxation's first steps, and DFT finished it. No distortion of lower symmetry was looked for, except any that an order of spins or orbitals brings, so the crystal may be unstable against one.", "The hull is built from a list of measured and predicted phases of these elements, in the same method. Most of those were relaxed by a learned potential and then loosely by DFT, which in a few left the potential's cell as it was.", "The energies of the metals with a U, and of O₂, F₂ and Cl₂, each have a shift that is fitted to measured formation enthalpies.", "A label such as Rb1 counts that element's sites, in the structure's order.", "Our list of phases has no other structure of this formula, so none was compared.", "Sm is calculated as trivalent, with its 4f electrons held in the core, so their moment and levels are left out. Its PAW file is pslibrary's, regenerated with an added f projector that was set by agreement with VASP.", "Holding 4f in the core leaves false steps in formation energy from one lanthanide to the next. In our tests against measurement, and relative to La₂O₃, the sesquioxides in plain r²SCAN are bound too weakly by 0.4 eV for each Pr, 0.25 for Nd and 0.1 for Sm, and too strongly by up to 0.1 for Tb to Er and 0.2 for Tm. Gd's and Lu's, with 4f in the valence, are 0.15 and 0.2 too weak on that scale. The steps are smaller in alloys. The energy above the hull mostly cancels these steps. A frozen 4f shell overstates the lanthanides' contraction. In our r²SCAN tests against measured cells, insulators' volumes were typically 2% too large with Pr or Nd and 1 to 2% too small with Dy to Tm, against 0.5% too large with Y, La or Lu. Sm's empty 4f level may really lie below the conduction band, and narrow the gap.", "Its gap is called direct or indirect in the zone of the magnetic cell, which is twice as large as the crystal's primitive cell and folds its bands.", "In our tests on oxides, the gap in r²SCAN with a U missed measured ones by 0.5 eV on average, and was about as often too wide as too narrow.", "r²SCAN+U can choose the wrong magnetic order, or give one to a crystal that really has none."], "structure": {"cell": {"a": 9.33, "b": 9.92, "c": 10.042, "alpha": 92.06, "beta": 93.95, "gamma": 116.07}, "sites": [["Rb", "1a", 0, 0, 0], ["Rb", "2i", 0.1253, 0.9751, 0.3745], ["Rb", "2i", 0.1819, 0.4398, 0.9082], ["Rb", "2i", 0.4263, 0.7915, 0.6588], ["Sm", "1g", 0, 0.5, 0.5], ["Fe", "2i", 0.335, 0.0931, 0.7554], ["Fe", "2i", 0.3419, 0.4223, 0.2772], ["Fe", "2i", 0.3455, 0.894, 0.0338], ["P", "2i", 0.0586, 0.7568, 0.7843], ["P", "2i", 0.2899, 0.3305, 0.5701], ["P", "2i", 0.3053, 0.7346, 0.3072], ["P", "2i", 0.4111, 0.2327, 0.0386], ["O", "2i", 0.0793, 0.6282, 0.7128], ["O", "2i", 0.1169, 0.2713, 0.2161], ["O", "2i", 0.1266, 0.7825, 0.9326], ["O", "2i", 0.1462, 0.9028, 0.7106], ["O", "2i", 0.1647, 0.3913, 0.5556], ["O", "2i", 0.2079, 0.714, 0.428], ["O", "2i", 0.216, 0.1749, 0.6282], ["O", "2i", 0.2432, 0.8063, 0.1991], ["O", "2i", 0.2845, 0.5809, 0.2491], ["O", "2i", 0.318, 0.2195, 0.9004], ["O", "2i", 0.3217, 0.0865, 0.1082], ["O", "2i", 0.3367, 0.3048, 0.429], ["O", "2i", 0.4128, 0.7331, 0.9726], ["O", "2i", 0.4131, 0.368, 0.1195], ["O", "2i", 0.4342, 0.441, 0.6615], ["O", "2i", 0.4317, 0.0069, 0.8766], ["O", "2i", 0.484, 0.8388, 0.3551]], "relaxed_in": "r²SCAN+U (U = 2.5 eV on Fe)", "before_relaxation": {"source": "a calculated one from the Materials Project", "space_group": "P-1", "cell": {"a": 9.437, "b": 10.038, "c": 10.159, "alpha": 92.09, "beta": 93.75, "gamma": 116.32}, "sites": [["Rb", "1a", 0, 0, 0], ["Rb", "2i", 0.1247, 0.9765, 0.3734], ["Rb", "2i", 0.1761, 0.4384, 0.9039], ["Rb", "2i", 0.4286, 0.7909, 0.6579], ["Sm", "1g", 0, 0.5, 0.5], ["Fe", "2i", 0.3346, 0.0943, 0.7549], ["Fe", "2i", 0.3429, 0.4236, 0.277], ["Fe", "2i", 0.3441, 0.8923, 0.0346], ["P", "2i", 0.058, 0.7557, 0.7851], ["P", "2i", 0.2869, 0.3322, 0.5726], ["P", "2i", 0.3057, 0.7364, 0.3103], ["P", "2i", 0.4113, 0.2321, 0.0386], ["O", "2i", 0.0792, 0.6294, 0.7111], ["O", "2i", 0.1179, 0.2744, 0.214], ["O", "2i", 0.1252, 0.7788, 0.9329], ["O", "2i", 0.144, 0.9035, 0.7134], ["O", "2i", 0.1597, 0.3893, 0.562], ["O", "2i", 0.2081, 0.7166, 0.4306], ["O", "2i", 0.2163, 0.1757, 0.6296], ["O", "2i", 0.2411, 0.803, 0.2001], ["O", "2i", 0.2873, 0.5829, 0.2553], ["O", "2i", 0.3187, 0.2203, 0.901], ["O", "2i", 0.3204, 0.0857, 0.1079], ["O", "2i", 0.3328, 0.3086, 0.431], ["O", "2i", 0.4124, 0.7319, 0.9727], ["O", "2i", 0.4134, 0.3669, 0.1201], ["O", "2i", 0.4313, 0.4438, 0.6629], ["O", "2i", 0.4325, 0.0054, 0.8762], ["O", "2i", 0.484, 0.8426, 0.3572]]}}, "values": {"formation_energy_eV_per_atom": -2.441, "energy_above_hull_meV_per_atom": 0, "band_gap_eV": 2.58, "gap_is_direct": true, "least_direct_gap_eV": 2.58, "density_g_per_cm3": 3.75, "volume_Å3_per_atom": 14.83, "magnetic_order_without_4f_moments": "antiferromagnetic", "kind_of_order_is_decided_in_this_method": true, "net_moment_without_4f_moments_μB_per_formula_unit": 0.0, "dimensions_of_bonding": 3, "is_polar": false, "nearest_neighbours_Å": {"P–O": 1.52, "Fe–O": 1.9, "Sm–O": 2.28, "Rb–O": 2.77}, "neighbours": {"Rb1": "10 O (8 at 2.85 to 3.13 and 2 at 3.57 Å) [4 more O at 4.04 Å]", "Rb2": "10 O at 2.86 to 3.58 Å [2 more O at 4.05 to 4.14 Å]", "Rb3": "12 O at 2.77 to 3.68 Å [1 more O at 3.90 Å]", "Rb4": "12 O at 2.82 to 3.69 Å and 2 Fe at 3.57 and 3.68 Å [2 more O at 3.95 to 4.03 Å]", "Sm": "6 O (2 at 2.28 and 4 at 2.34 Å) [SmO₆ octahedron, angles 85 to 95°]", "Fe1 and Fe2": "5 O at 1.90 to 2.05 Å [FeO₅ trigonal bipyramid]", "Fe3": "6 O at 1.98 to 2.13 Å [FeO₆ octahedron, angles 83 to 100°]", "P1, P2, P3 and P4": "4 O at 1.52 to 1.56 Å", "O1 and O6": "1 P at 1.53 Å, 1 Sm at 2.34 Å and 2 Rb at 2.82 to 3.14 Å", "O2 and O14": "1 P at 1.54 Å, 1 Fe at 1.91 to 2.00 Å (P–O–Fe 143°) and 3 Rb at 3.13 to 3.53 Å", "O3 and O8": "1 P at 1.53 to 1.54 Å, 1 Fe at 2.00 to 2.02 Å (P–O–Fe 128 to 136°) and 2 Rb (1 at 2.96 and 1 at 3.32 to 3.68 Å)", "O4": "1 P at 1.56 Å, 1 Fe at 1.94 Å (P–O–Fe 135°) and 4 Rb at 3.32 to 3.57 Å", "O5": "1 P at 1.53 Å, 1 Sm at 2.28 Å and 3 Rb (1 at 3.54, 1 at 3.58 and 1 at 3.69 Å)", "O7, O10 and O12": "1 P at 1.54 to 1.56 Å, 1 Fe at 1.94 to 2.05 Å (P–O–Fe 118 to 126°) and 2 Rb at 2.86 to 3.07 Å", "O9": "1 P at 1.54 Å, 1 Fe at 1.90 Å (P–O–Fe 144°) and 1 Rb at 3.55 Å", "O11": "1 P at 1.54 Å, 1 Fe at 2.13 Å (P–O–Fe 116°) and 3 Rb (1 at 2.85, 1 at 3.00 and 1 at 3.29 Å)", "O13": "1 P at 1.54 Å, 1 Fe at 2.05 Å (P–O–Fe 123°) and 2 Rb at 2.77 and 3.23 Å", "O15 and O17": "1 P at 1.52 to 1.55 Å, 1 Fe at 1.96 Å (P–O–Fe 127 to 159°) and 2 Rb at 3.15 to 3.53 Å", "O16": "3 Fe (1 at 1.91, 1 at 1.98 and 1 at 1.99 Å) and 1 Rb at 2.98 Å"}, "shortest_distances_of_other_pairs_Å": {"Fe–Fe": 2.87, "Rb–P": 3.37, "Rb–Rb": 3.71, "Rb–Sm": 3.93}, "lowest_mixture_of_other_formulas": [{"formula": "Rb3Fe(PO4)2", "space_group": "C2/c", "share_of_atoms": 0.438, "formation_energy_eV_per_atom": -2.382, "structure_is_by_analogy": true}, {"formula": "RbFeP2O7", "space_group": "P2_1/c", "share_of_atoms": 0.344, "formation_energy_eV_per_atom": -2.406, "structure_is_from": "the Materials Project"}, {"formula": "Fe2O3", "space_group": "R-3c", "share_of_atoms": 0.112, "formation_energy_eV_per_atom": -1.703, "structure_is_from": "the Materials Project"}, {"formula": "SmPO4", "space_group": "P2_1/c", "share_of_atoms": 0.107, "formation_energy_eV_per_atom": -3.371, "structure_is_from": "the Materials Project"}], "energy_above_that_mixture_meV_per_atom": -21}, "notes_on_the_results": {"notes": ["Through its 6 O, Sm shares corners with 6 P. Through its 5 O, Fe1 shares corners with 2 Fe (Fe–O–Fe 127 to 129°) and 4 P. Through its 5 O, Fe2 shares corners with 5 P. Through its 6 O, Fe3 shares an edge with 1 Fe, and corners with 2 Fe (Fe–O–Fe 127 to 129°) and 4 P. Through their 4 O, P1 to P3 each share corners with 1 Sm and 3 Fe. Through its 4 O, P4 shares corners with 4 Fe. That count leaves out Rb.", "The formation energy is relative to bcc Rb, rhombohedral Sm, Fe's fitted energy, black P (measured enthalpies usually start from red P or else from white P, which lies higher) and O₂'s fitted energy.", "The relaxed crystal is itself among the listed phases, one from the Materials Project, and the Materials Project or the COD lists a sample in its space group.", "Occupations of the d shells' natural orbitals, out of 1 for each spin, with U = 2.5 eV on Fe: Fe1, majority 1.00 × 2, 0.99 × 3 and minority 0.27, 0.17, 0.14, 0.11, 0.10; Fe2, majority 1.00, 0.99 × 4 and minority 0.22, 0.19, 0.14, 0.11, 0.09; Fe3, majority 1.00 × 3, 0.99 × 2 and minority 0.27, 0.22, 0.09 × 2, 0.08."]}, "run_times": {"relaxation_and_ground_state": ["The learned potential PET-OMat, first guess at the structure, which DFT may not use (56 atoms): 30 s on 4 vCPUs (AMD EPYC).", "Our DFT code, r²SCAN+U single point, 61 runs: from 19 s (56 atoms, 18 k-points, spin-polarised, light settings) to 3.2 min (112 atoms, 32 k-points, spin-polarised) on 16 vCPUs (AMD EPYC), summing to 47 min.", "Our DFT code, r²SCAN+U relaxation, 5 runs (spin-polarised): from 67 s (56 atoms, 18 k-points, 7 steps) to 2.9 min (112 atoms, 8 k-points, 9 steps) on 16 vCPUs (AMD EPYC), summing to 9.7 min.", "Our DFT code, r²SCAN+U single point with band energies, 2 runs (112 atoms, 32 k-points, spin-polarised): 4.2 min (bands at 16 k-points) and 5.8 min (bands at 36 k-points) on 16 vCPUs (AMD EPYC).", "Together these used 18 vCPU-hours."]}}